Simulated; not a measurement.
{"fragment": "Mo(CH3C(CH2)(CH3)N)((CH3)3CN)(N(CH3)2)2", "formula": "MoC12H29N4", "face": "Mo(111)", "about": "Part of a network of reactions for the thermal atomic layer deposition of Mo on itself. The slab was cut from the crystal at rev-vdW-DF2's lattice (a = 3.149 Å), and is 9.7 Å thick, with its lowest 50% of atoms held. In rev-vdW-DF2 its surface energy is 8% above that of the lowest face that was tried, (110). In rev-vdW-DF2's tests of this slab with Cl, CO and an adatom, a finer k-mesh than the energies' moved an energy of adsorption by up to 0.03 eV (1.5%), a wider cell (where the site was the same) by 0.010 eV (0.6%), and more held layers by 0.06 eV (3.7%), where the percentages are of those energies' mean size.", "method": "Plane-wave PAW DFT. rev-vdW-DF2 made the structures and vibrations, from starts that learned potentials proposed, and r²SCAN+rVV10, optB88-vdW and RPBE are single points on those structures. optB88-vdW is close kin to rev-vdW-DF2, so their agreement shows little, and RPBE has no dispersion, so it binds large fragments too weakly. A star marks what is adsorbed. Each fragment is alone in its cell on a clean face, where a film that grows is crowded and rough. Energies are electronic, with no zero-point energy unless they say so. The slab is Mo108, with its lowest 54 atoms held, in a cell of 1.55 nm² by 27.5 Å, with a dipole correction. Its k-mesh is 2×2 shifted for structures and 2×2 shifted for energies, which are extrapolated from a Gaussian smearing of 0.2 eV. Each energy had a search for lower electronic states. rev-vdW-DF2's also tested for a magnet, and the other methods have spin only where it found one. Free molecules and solids were relaxed in rev-vdW-DF2 too, in cells and meshes of their own, and each method has one cutoff for them and the slab. Atoms count as bonded within 1.22 times the sum of their covalent radii plus 0.1 Å, and hollows of different stacking aren't told apart. Wavenumbers are with the slab held still, so by the reduced mass the stretch of a bond to one of its atoms is too low, by up to about half where that atom is much the lighter.", "search": "The learned potential PET-MAD relaxed 112 starts, which were made by docking it at random sites. It then tried 96 changes to the lowest. Another learned potential relaxed 144 more starts. DFT relaxed 4 of the proposed structures.", "known_errors": ["Against 9 binding energies of H, O and small molecules on Ru, Rh and Ir, derived from measurements, the mean absolute error was 0.33 eV (29% of the mean size) in rev-vdW-DF2, 0.49 (43%) in r²SCAN+rVV10, 0.33 (29%) in optB88-vdW and 0.29 (25%) in RPBE. In rev-vdW-DF2, all of them were too strong. RPBE's error is mostly that of NH₃ and two alkanes, which it binds too weakly or not at all. In rev-vdW-DF2, 7 differences between them of over 0.2 eV (0.61 on average) were 25% off, and 100% had the right sign. So rev-vdW-DF2 missed our pass mark (0.2 eV and 25%, with differences under 50% off and 85% right in sign). Trends between faces are barely tested. No measured case had a halogen, a precursor or a large ligand, or was on Mo or a compound.", "In all 26 whole reactions that were checked against tabulated enthalpies (of metal halides, carbonyls and RuO₄), all four methods put the way from the gaseous precursor to the film too far uphill, by a mean 1.6 to 1.9 eV a molecule (47% to 57% of the mean size). Their spread doesn't show this error, and how it's shared among the steps is unknown.", "A random 75 early fragments were searched again, about three times as hard and from another seed. In rev-vdW-DF2 that found a state over 0.1 eV lower (3% of a mean formation energy) in 6 of them, by at most 0.8 eV. The larger ones among them had had about 50 to 65 starts on PET-MAD, where later ones have 112."], "first_starts_that_became_something_else_on_PET-MAD": {"Mo(CH3C(CH2)(CH3)N)((CH3)3CN)(N(CH3)2)* + N(CH3)2*": 35, "Mo((CH3)3CN)(N(CH3)2)2N* + CH3C(CH2)CH3*": 3, "Mo((CH3)3CN)(N(CH3)2)N* + CH3C(CH2)CH3* + N(CH3)2*": 1, "Mo((CH3)3CN)2(CH3NCH2)(N(CH3)2)*": 1, "others": 3}, "formation_energy_eV": {"reaction": "Mo(solid) + 12 CH4(g) + 4 NH3(g) → Mo(CH3C(CH2)(CH3)N)((CH3)3CN)(N(CH3)2)2* + 15.5 H2(g)", "rev-vdW-DF2": 6.04, "r²SCAN+rVV10": 6.76, "optB88-vdW": 5.72, "RPBE": 12.85, "range": "7.13 eV, 91% of their mean size (1.04 eV without RPBE)", "signs": "agree"}, "in_rev-vdW-DF2": {"bonded": "Mo to 7 Mo; C to 1 Mo (×3); N to 2 Mo (×2); N to 1 Mo (×2); H to 1 Mo", "bonds_to_the_slab_Å": {"Mo1–Mo(s)": [2.69, 2.76, 2.86, 3.02, 3.05, 3.25, 3.35], "C2–Mo(s)": [2.17], "N14–Mo(s)": [2.11, 2.15], "C15–Mo(s)": [2.66], "N28–Mo(s)": [2.1, 2.1], "N33–Mo(s)": [2.12], "C38–Mo(s)": [2.51], "H40–Mo(s)": [2.14], "N42–Mo(s)": [2.23]}, "own_bonds_Å": {"C2–C5": 1.53, "C5–C6": 1.56, "C5–C10": 1.54, "Mo1–N14": 2.13, "C5–N14": 1.52, "C15–C19": 1.55, "C19–C20": 1.54, "C19–C24": 1.54, "Mo1–N28": 2.16, "C19–N28": 1.5, "Mo1–N33": 2.43, "C29–N33": 1.48, "N33–C34": 1.48, "Mo1–N42": 2.19, "C38–N42": 1.47, "N42–C43": 1.48}, "bader_charge_e": -2.3, "bader_charges_e": {"Mo1": 1.07, "C2": -0.35, "C5": 0.32, "C6": 0.01, "C10": -0.0, "N14": -1.18, "C15": -0.06, "C19": 0.34, "C20": 0.02, "C24": -0.01, "N28": -1.17, "C29": 0.27, "N33": -1.09, "C34": 0.27, "C38": 0.23, "N42": -1.09, "C43": 0.32}, "work_function_eV": {"clean": 4.27, "with_it": 3.26}, "d_band_centre_of_the_bonded_atoms_when_clean_eV": -0.15, "largest_move_of_a_slab_atom_Å": 0.24, "wavenumbers_cm-1": "54 71 76 93 103 111 126 132 147 153 155 158 172 177 185 190 208 211 228 230 235 245 253 266 270 277 282 287 303 306 324 336 343 380 383 395 411 426 437 443 470 487 488 524 531 534 539 555 561 760 773 830 866 869 881 885 891 905 921 951 953 975 991 998 999 1003 1013 1054 1061 1081 1089 1103 1105 1108 1126 1145 1167 1174 1181 1181 1184 1291 1320 1322 1345 1347 1355 1361 1362 1385 1386 1397 1405 1409 1411 1414 1415 1421 1424 1429 1430 1437 1441 1449 1451 1463 1467 1479 1519 2614 2726 2799 2840 2851 2858 2860 2877 2894 2900 2909 2914 2924 2924 2928 2938 2952 2958 2962 2973 2976 2984 2990 3017 3032 3034 3038 3071 3078", "poses_and_their_eV_above_it_on_the_structures_mesh": [["Mo to 7 Mo; C to 1 Mo (×3); N to 2 Mo (×2); N to 1 Mo (×2); H to 1 Mo", 0.0], ["Mo to 7 Mo; C to 2 Mo; H to 1 Mo (×2); N to 2 Mo (×2); C to 1 Mo (×3); N to 1 Mo (×2)", 0.12], ["Mo to 7 Mo; C to 2 Mo; C to 1 Mo (×2); H to 1 Mo (×3); N to 2 Mo (×2); N to 1 Mo (×2)", 0.16], ["Mo to 7 Mo; C to 2 Mo; H to 1 Mo (×3); C to 1 Mo (×2); N to 2 Mo (×2); N to 1 Mo (×2)", 0.25]], "structure_Å": "Mo1 0.00 0.00 1.29; C2 -3.61 -2.46 2.09; H3 -4.48 -2.67 2.76; H4 -2.92 -3.32 2.20; C5 -2.94 -1.14 2.51; C6 -2.21 -1.25 3.88; H7 -2.14 -2.29 4.22; H8 -2.74 -0.69 4.65; H9 -1.18 -0.85 3.82; C10 -4.06 -0.10 2.69; H11 -4.81 -0.50 3.39; H12 -4.55 0.12 1.73; H13 -3.67 0.83 3.12; N14 -2.01 -0.70 1.39; C15 -0.28 4.22 2.52; H16 -0.91 5.03 2.07; H17 0.69 4.12 1.99; H18 -0.03 4.60 3.53; C19 -1.08 2.90 2.55; C20 -0.87 2.15 3.88; H21 0.14 1.75 3.98; H22 -1.06 2.82 4.73; H23 -1.57 1.31 3.95; C24 -2.56 3.33 2.52; H25 -2.74 3.97 1.64; H26 -2.80 3.91 3.44; H27 -3.25 2.48 2.47; N28 -0.75 2.03 1.38; C29 2.26 -2.47 2.26; H30 2.53 -3.47 1.87; H31 2.90 -1.69 1.79; H32 2.48 -2.47 3.34; N33 0.84 -2.18 1.98; C34 0.06 -3.11 2.83; H35 -0.99 -3.16 2.51; H36 0.49 -4.12 2.79; H37 0.07 -2.77 3.89; C38 2.24 2.18 2.43; H39 3.29 2.20 2.77; H40 2.18 2.77 1.47; H41 1.64 2.76 3.14; N42 1.77 0.79 2.29; C43 2.19 0.14 3.55; H44 1.59 -0.75 3.75; H45 2.03 0.83 4.39; H46 3.26 -0.13 3.54; Mo(s) 0.02 -0.14 -1.46; Mo(s) -2.22 -1.47 -0.56; Mo(s) 2.25 -1.43 -0.73; Mo(s) 0.01 2.43 -0.54; Mo(s) 2.40 1.07 0.18; Mo(s) 0.06 -2.77 0.09; Mo(s) -2.21 1.08 0.20; Mo(s) -4.44 -2.78 0.11; Mo(s) 0.04 5.12 0.04"}, "run_times": ["a search for a fragment's poses with the learned potential PET-MAD (154 atoms): 2,400 s on 16 vCPUs (Intel Xeon).", "relaxations with a learned potential, and not DFT (154 atoms): 50 s on one shared H100.", "rev-vdW-DF2 relaxation of a slab, 5 runs (108 to 154 atoms): 110 to 1,149 s each on 16 vCPUs (AMD EPYC, Intel Xeon).", "rev-vdW-DF2 single point on a slab, with a search for lower electronic states, 3 runs (108 to 154 atoms): 54 to 888 s each on 16 vCPUs (AMD EPYC).", "r²SCAN+rVV10 single point on a slab, with a search for lower electronic states, 2 runs (108 to 154 atoms): 330 to 389 s each on 16 vCPUs (AMD EPYC, Intel Xeon).", "optB88-vdW single point on a slab, with a search for lower electronic states, 2 runs (108 to 154 atoms): 64 to 174 s each on 16 vCPUs (AMD EPYC, Intel Xeon).", "RPBE single point on a slab, with a search for lower electronic states, 2 runs (108 to 154 atoms): 69 to 70 s each on 16 vCPUs (AMD EPYC).", "rev-vdW-DF2 force constants of an adsorbate by finite differences in the DFT code, 8 runs (154 atoms): 1,700 to 5,282 s each on 16 vCPUs (AMD EPYC, Intel Xeon)."]}